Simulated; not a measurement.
{"formula": "AgTcO4", "space_group": "I4_1/a", "property": "refractive index and optical absorption", "method": {"name": "r²SCAN by independent particles, moved to HSE06's gap, without excitons, local fields, phonons or spin–orbit coupling", "program": "dft", "known_error": "In our tests on 54 crystals with direct gaps over 1.2 eV, it missed the refractive index measured below the gap by 3% on average, while Abbe numbers were about a quarter too high, and absorption near the edge was often only half the measured."}, "notes": ["The onsets share the error of HSE06's gap. In our tests on 25 oxides of early transition metals to which it gave 2 to 4 eV, HSE06 missed the measured gap, mostly an edge of absorption, by 0.4 eV on average, and was usually too wide.", "Coordinates of k are in the reciprocal axes of the conventional cell.", "The remaining notes are on the crystal's structure and ground state.", "r²SCAN puts Cu's and Ag's filled d levels too high, so such a compound's gap is typically 0.8 to 1.5 eV too narrow, and can close."], "caution": "Some of these results are doubtful; see the notes after them.", "values": {"refractive_index_at_long_wavelengths": 2.4, "electronic_permittivity": 5.77, "refractive_index_at_589_nm": 2.58, "refractive_index_at_589_nm_by_polarisation": {"across c": 2.62, "along c": 2.5}, "birefringence_at_long_wavelengths": 0.076, "birefringence_at_589_nm": 0.117, "abbe_number": 8.7, "onset_of_direct_absorption_at_1_per_μm_eV": 2.93, "onset_above_band_gap_eV": 0.18, "onset_of_direct_absorption_at_10_per_μm_eV": 3.17, "direct_absorption_at_589_nm_per_μm": 0, "efficiency_of_an_ideal_solar_cell_0.5_μm_thick_by_direct_absorption_percent": 5.0}, "structure": {"origin_choice": 2, "cell": {"a": 5.292, "c": 11.596}, "sites": [["Ag", "4a", 0, 0.25, 0.125], ["Tc", "4b", 0, 0.25, 0.625], ["O", "16f", 0.1358, 0.0168, 0.7085]], "relaxed_in": "r²SCAN", "starting_structure": "a measured one from the Crystallography Open Database"}, "ground_state": {"method": "r²SCAN", "program": "dft", "energy_above_hull_meV_per_atom": 0, "magnetic_order": "none"}, "notes_on_the_results": {"notes": ["Every transition is moved up by 1.03 eV, which makes the least direct gap 2.93 eV, as in HSE06. The band gap in HSE06 is 2.75 eV, and without phonons nothing is absorbed between the two.", "The transition across r²SCAN's least direct gap, at a point near k = (0, 0, 0.67), is weak: its Kane energy 2|p|²/m is 0.27 eV, as a mean over polarisations (0.40 across c and 0.00 along c). That is summed over the 2 transitions within about 0.03 eV of the lowest. The first transition at that point whose mean Kane energy is 1 eV or more lies 2.72 eV higher.", "The polarisations' onsets lie close together: their spread, from where one reaches 1 per μm to where all do, is 0.01 eV.", "Up to 10 eV, the mean ε₂, smoothed, has peaks of 9.2 at 4.0 eV, 7.6 at 6.4 eV and 5.3 at 8.9 eV.", "Sunlight (AM1.5G) offers 3.6 mA/cm² above the band gap of 2.75 eV, of which a film 500 nm thick on a mirror, with no reflection at its front, absorbs 2.2 by direct transitions. With only the radiative loss of a perfect absorber with that gap, a film's efficiency would be 5.0%.", "Spin–orbit coupling, which is left out, narrows the band gap by 0.06 eV, and may move the onsets by as much."]}, "run_times": {"this_property": ["HSE06 single point with band energies (12 atoms, 75 k-points, bands at 6 k-points): 34 s on 16 vCPUs (Intel Xeon).", "r²SCAN single point with independent-particle optics, 2 runs (12 atoms, 128 k-points): 13 s (1 k-point for the optics, 28 empty bands) and 1.9 min (46 empty bands) on 4 vCPUs (AMD EPYC).", "Together these used 17 vCPU-minutes."]}}